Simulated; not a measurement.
{"formula": "Sr3Ti2TaO9", "space_group": "P-3m1", "property": "orbital make-up of the electronic states", "method": {"name": "r²SCAN+U (U = 1.4 eV on Ti), with Löwdin's projections of the states", "program": "our DFT code", "known_error": "In our tests on eleven compounds of Cr to Ni, VASP's U, which acts on other orbitals than our DFT code's, gave the d states 1 to 9 points more of the valence edge, in one made the lowest empty state another band's, and moved the d states' centre up by up to 0.4 eV and the anion's p down by up to 0.6 in the five where those were compared, while another choice of orbitals often changes a share by 10 to 60% of itself."}, "notes": ["Our DFT code projects the states on free atoms' orbitals, made orthogonal by Löwdin's method, and our own script averages over energy, so counts and shares are approximate.", "A shell's centre is the mean energy of the middle 80% of its filled states, over all its element's atoms, and its marks are the means around their 10% and 90% points. Its count includes its share of the bonds, so a formally empty shell has one too.", "What a shell has below the lowest energy that is counted, as in the 2s bands of N, O and F, is left out, so its count can be short.", "Energies are from the Fermi level, and states are counted down to −12 eV. A shell may have gaps between its marks, so its centre is a mean and needn't be a level. Weight in a distant band can pull a mark far out, and the centre too.", "The U lowers the filled states of the shell that it acts on and raises the empty ones, so these figures depend on its size.", "Densities of states are of both spins, and are converged to about 5%, except beside narrow peaks and in dips. Those at the Fermi level are averaged over about 0.1 eV, so beside a steep edge they take in its tail.", "The rest of the states lies in shells that aren't named, such as most elements' outer s, or in no orbital, as between the atoms. Most metals' empty p shells aren't projected on, so their neighbours' counts and shares take in part of that weight.", "The empty d shell of Sr is projected on for the shares, and not for the counts.", "The d shell of Sr is wide enough to take in part of the neighbours' states, so its weight at the Fermi level can be too high.", "These states are calculated without spin–orbit coupling, which would split Ta 5d.", "The remaining notes are on the crystal's structure and ground state.", "r²SCAN+U can choose the wrong magnetic order, or give one to a crystal that really has none."], "caution": "The crystal's structure or ground state is in some doubt; see the notes after the results.", "values": {"filled_shells": {"Ti 3d": {"electrons_per_atom": 2.1, "centre_eV": -5.44, "lower_mark_eV": -7.5, "upper_mark_eV": -0.2}, "Ta 5d": {"electrons_per_atom": 2.5, "centre_eV": -6.98, "lower_mark_eV": -7.8, "upper_mark_eV": -4.0}, "O 2p": {"electrons_per_atom": 5.1, "centre_eV": -5.5, "lower_mark_eV": -7.4, "upper_mark_eV": -3.9}}, "states_at_the_fermi_level_per_eV_per_atom": 0.16, "mean_states_per_eV_per_atom_in_ranges_from_the_fermi_level": {"−1.5 to 0 eV": 0.044, "−0.3 to 0 eV": 0.2, "0 to 0.3 eV": 0.14, "0 to 1.5 eV": 0.34}, "shares_at_the_fermi_level_percent": {"Ti 3d": 77, "Ta 5d": 13, "O 2p": 6, "Sr 4d": 2, "the rest": 1}, "states_at_the_fermi_level_per_eV_per_atom_of_its_element": {"Sr 4d": 0.019, "Ti 3d": 0.93, "Ta 5d": 0.31, "O 2p": 0.017}}, "structure": {"cell": {"a": 5.597, "c": 6.863}, "sites": [["Sr", "1a", 0, 0, 0], ["Sr", "2d", "1/3", "2/3", 0.3278], ["Ti", "2d", "1/3", "2/3", 0.8419], ["Ta", "1b", 0, 0, 0.5], ["O", "3e", 0.5, 0, 0], ["O", "6i", 0.1667, 0.8333, 0.6669]], "relaxed_in": "r²SCAN+U (U = 1.4 eV on Ti)", "starting_structure": "a guess, made by putting other elements into another crystal's structure, and relaxing or resizing it with learned potentials"}, "ground_state": {"method": "r²SCAN+U", "program": "our DFT code", "energy_above_hull_meV_per_atom": 0, "magnetic_order": "antiferromagnetic"}, "notes_on_the_results": {"notes": ["Within 1.5 eV of the Fermi level the density of states, per eV and atom and averaged over about 0.1 eV, is highest (0.68) at +1.15 eV. It stays above half of that from +0.78 to +1.38 eV. Unaveraged, it is under 0.002, as in a gap or a very light band, from about −3.28 to −0.43 eV.", "The remaining notes are on the crystal's structure and ground state.", "The Ti ions lie on a symmetry axis and, by a rough count from the net moment, may have their d level partly filled, and no run started from a Jahn–Teller distortion that alternates from ion to ion. So r²SCAN+U could have missed a gap that needs such a distortion, or an order of the orbitals or charges.", "The electrons with a U may settle in several states, and this is the lowest that a search found in this cell.", "The ground state's Fermi level lies about 0.4 eV above a gap of about 2.9 eV, with 2 electrons between them for every 30 atoms.", "The crystal comes out as a metal with its U, which suits insulators: a U favours moments, and an order of charges or orbitals that would open a gap can be missed."]}, "run_times": {"this_property": ["Our DFT code, r²SCAN+U single point with density of states, 2 runs (30 atoms, 192 k-points, 980-point k-mesh for the density of states, spin-polarised): 73 to 77 s each on 16 vCPUs (AMD EPYC).", "Of these, the runs added for the analysis of the shells (methods run: r²SCAN+U) used 19 vCPU-minutes.", "Of these, the runs added for the analysis of the Fermi level (methods run: r²SCAN+U) used 21 vCPU-minutes.", "A calculation may also rest on runs that weren't added for it."]}}